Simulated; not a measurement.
{"formula": "Y3Ag3TiS8", "space_group": "R-3m", "property": "electronic permittivity and Born charges", "method": {"name": "HSE06 perturbation theory, with the ions held, on the structure from r²SCAN", "program": "dft", "known_error": "In our tests of HSE06 on 19 crystals without moments, the electronic permittivity was typically 2% from the measured one, and at worst 35% too low."}, "notes": ["The indices and the reflectance, at normal incidence, hold well below the gap and above the vibrations, and the polarisability is by Clausius and Mossotti's relation. A single permittivity is a mean over directions, and the single index and the reflectance follow from the mean electronic permittivity. The principal indices are listed lowest first, and the birefringence is their spread.", "Tensors have x along a and y in the plane of a and b, and a Born tensor is that of the atom at its site's listed position, with a row for each direction of the field. An element's sites are numbered in the structure's order.", "The structure's stability wasn't tested in HSE06.", "The remaining notes are on the crystal's structure and ground state.", "r²SCAN puts Cu's and Ag's filled d levels too high, so such a compound's gap is typically 0.6 to 1.1 eV too narrow, and can close."], "caution": "Some of these results are doubtful; see the notes after them.", "values": {"electronic_permittivity": 6.61, "refractive_index": 2.57, "principal_refractive_indices": [2.47, 2.619, 2.619], "birefringence": 0.149, "reflectance_below_the_gap": 0.193, "electronic_polarisability_Å3_per_formula_unit": 51.7, "electronic_permittivity_tensor": [[6.86, 0, 0], [0, 6.86, 0], [0, 0, 6.1]], "born_charges_e": [{"site": "Ag", "mean": 1.45, "tensor": [[0.98, 0, 0], [0, 1.62, -0.25], [0, -0.25, 1.73]]}, {"site": "Y", "mean": 3.83, "tensor": [[5.63, 0, 0], [0, 3.53, 0.82], [0, 0.8, 2.32]]}, {"site": "Ti", "mean": 4.91, "tensor": [[5.49, 0, 0], [0, 5.49, 0], [0, 0, 3.74]]}, {"site": "S1", "mean": -2.57, "tensor": [[-2.78, 0, 0], [0, -2.78, 0], [0, 0, -2.16]]}, {"site": "S2", "mean": -2.6, "tensor": [[-3.12, 0.33, -0.07], [0.33, -2.74, 0.04], [-0.15, 0.09, -1.93]]}]}, "structure": {"cell": {"a": 7.798, "c": 18.936}, "sites": [["Ag", "9d", 0.5, 0, 0.5], ["Y", "9e", 0.5, 0, 0], ["Ti", "3a", 0, 0, 0], ["S", "6c", 0, 0, 0.2527], ["S", "18h", 0.1522, 0.8478, 0.0742]], "relaxed_in": "r²SCAN", "starting_structure": "a calculated one from the Alexandria database"}, "ground_state": {"method": "r²SCAN", "program": "dft", "energy_above_hull_meV_per_atom": 65, "magnetic_order": "none"}, "notes_on_the_results": {"notes": ["Where the gap without exact exchange is narrow or closed, as it is here, HSE06's electronic permittivity can be far off."]}, "run_times": {"this_property": ["HSE06 single point (15 atoms, 3×3×3 k-mesh): 28 s on 16 vCPUs (Intel Xeon).", "HSE06 DFPT permittivity and Born charges with their ground state (15 atoms, 3×3×3 k-mesh, further k-points of its own for the field's response): 4.2 min on 32 vCPUs (Intel Xeon).", "Together these used 2.3 vCPU-hours."]}}